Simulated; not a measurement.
{"formula": "Nb6Zn7", "space_group": "R-3m", "property": "electric field gradients and quadrupole couplings", "method": {"name": "r²SCAN", "program": "dft", "known_error": "In our tests on 74 crystals, 83 quadrupole couplings of various elements lay typically 10% from the measured ones, and within 25% four times in five, though small ones can be far off."}, "notes": ["The gradients are for atoms at rest. Vzz is the tensor's principal value of largest size. A coupling is the size of eQVzz/h, for the isotope's tabulated quadrupole moment Q (Stone, IAEA, INDC(NDS)-0833, 2021). A site's number counts its element's sites in the structure's order."], "caution": "Some of these results are doubtful; see the notes after them.", "structure": {"cell": {"a": 5.049, "c": 27.27}, "sites": [["Nb", "6c", 0, 0, 0.1648], ["Nb", "6c", 0, 0, 0.3508], ["Nb", "6c", 0, 0, 0.4554], ["Zn", "3a", 0, 0, 0], ["Zn", "18h", 0.1641, 0.8359, 0.7419]], "relaxed_in": "r²SCAN", "starting_structure": "a calculated one from the Materials Project"}, "values": {"sites": {"Nb1": {"Vzz_1e21_V_per_m2": 4.14, "asymmetry": 0.0, "Vzz_axis": "along c", "isotope": "93Nb", "quadrupole_coupling_size_MHz": 32.0, "highest_NQR_line_MHz": 5.34}, "Nb2": {"Vzz_1e21_V_per_m2": 0.32, "asymmetry": 0.0, "Vzz_axis": "along c (towards a neighbouring Nb)", "isotope": "93Nb", "quadrupole_coupling_size_MHz": 2.49, "highest_NQR_line_MHz": 0.416}, "Nb3": {"Vzz_1e21_V_per_m2": 10.7, "asymmetry": 0.0, "Vzz_axis": "along c (towards a neighbouring Nb)", "isotope": "93Nb", "quadrupole_coupling_size_MHz": 82.6, "highest_NQR_line_MHz": 13.8}, "Zn1": {"Vzz_1e21_V_per_m2": 4.42, "asymmetry": 0.0, "isotope": "67Zn", "quadrupole_coupling_size_MHz": 13.0, "highest_NQR_line_MHz": 3.91}, "Zn2": {"Vzz_1e21_V_per_m2": 3.76, "asymmetry": 0.25, "isotope": "67Zn", "quadrupole_coupling_size_MHz": 11.1, "highest_NQR_line_MHz": 3.29}}}, "ground_state": {"method": "r²SCAN", "program": "dft", "energy_above_hull_meV_per_atom": 0, "magnetic_order": "none"}, "notes_on_the_results": {"notes": ["By Löwdin's projections, Nb1's d orbitals hold 4.51 electrons, and dxy + dx²−y² − (dxz + dyz)/2 − dz² is −0.12, with z along the axis of Vzz; Nb2's d orbitals hold 4.77 electrons, and dxy + dx²−y² − (dxz + dyz)/2 − dz² is −0.03, with z along the axis of Vzz; Nb3's d orbitals hold 4.68 electrons, and dxy + dx²−y² − (dxz + dyz)/2 − dz² is −0.24, with z along the axis of Vzz. These counts move charge from anions to cations, so they compare only between sites with like neighbours, and to about 0.03 electron. A positive imbalance makes Vzz more positive, but uneven p orbitals, which aren't counted, often outweigh it.", "At Zn1 and Zn2, a coarser mesh of k-points may change the gradient by up to a quarter, or by 0.04 × 10²¹ V/m² where it is small."]}, "run_times": {"this_property": ["r²SCAN single point with electric field gradients (13 atoms, 1,323 k-points): 13 s on 16 vCPUs (AMD EPYC).", "r²SCAN single point with electric field gradients (13 atoms, 500 k-points): 21 s on 4 vCPUs (AMD EPYC).", "r²SCAN single point (13 atoms, 500 k-points): 25 s on 4 vCPUs (AMD EPYC).", "Together these used 6.5 vCPU-minutes."]}}